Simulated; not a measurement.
{"formula": "Y6AgIn", "space_group": "I4/mmm", "property": "altermagnetism and spin splitting", "method": {"name": "r²SCAN", "program": "dft", "known_error": "Its classing of a given order agreed with a second analysis for all 137 antiferromagnets in our tests, so it is as sure as the calculated order and structure."}, "caution": "The crystal's structure or ground state is in some doubt; see the notes after the results.", "structure": {"cell": {"a": 5.324, "c": 16.573}, "sites": [["Y", "4e", 0, 0, 0.2518], ["Y", "8g", 0, 0.5, 0.109], ["Ag", "2a", 0, 0, 0], ["In", "2b", 0, 0, 0.5]], "relaxed_in": "r²SCAN", "starting_structure": "a calculated one from the Alexandria database"}, "values": {"is_altermagnet": false, "largest_spin_moment_within_a_sphere_μB": 0.39}, "ground_state": {"method": "r²SCAN", "program": "dft", "energy_above_hull_meV_per_atom": 41, "magnetic_order": "antiferromagnetic"}, "notes_on_the_results": {"notes": ["In the calculated order, spins are parallel out to 3.76 Å, and opposed in all of the Y2–Y2 pairs at 4.67 Å and in none at 5.22 Å. An element's sites are numbered as they come in the structure. The real crystal's pattern can be another.", "It isn't an altermagnet, since a translation takes one spin's atoms to the other's, which makes the two spins' bands the same at every k-point. None of the orders that were searched is one.", "The remaining notes are on the crystal's structure and ground state.", "DFT often gives a metal weak moments that the real one lacks, so this one's may not be real."]}}